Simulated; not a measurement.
{"property": "migration barrier of a dopant or an impurity", "host": "InP", "host_structure": "zinc-blende", "guest": "Hf", "defect": "interstitial Hf", "charge": 2, "unpaired_electrons": 0, "choice_of_charge": "A rough first look in r²SCAN tried the charges +4, +3, +2, +1 and 0. This one was taken as the lowest of those over part of the gap. It needn't be the stable one at a given Fermi level.", "definition": "The highest point of the lowest path that was found on which the guest can travel without end in at least one direction, counted from the defect's lowest form (a form is a relaxed local minimum), at a fixed charge and spin. As for diffusion in equilibrium, the path needn't pass through that form, though a guest that starts there has to get out of it first. The guest may take a host atom's site while that atom stays beside it (within 3.3 Å for the lowest form, unless the path has a lower one, and about 4.7 Å on the way, or 0.3 Å more in the larger cell). It leaves out the energy to form the defect, and any trapping at others.", "method": "Plane-wave PAW DFT in our DFT code, on the host's r²SCAN lattice, with the supercell fixed and all atoms free. Forms were relaxed from many starts and joined by climbing-image elastic bands, in r²SCAN at 420 eV, in 64 sites with 2×2×2 k-points. The search then went on from its low forms and hops in 216 sites with one mean-value k-point. In all it took 202 relaxations and 133 bands in r²SCAN. r²SCAN's barrier is from single points on the deciding structures, at 520 eV with 2×2×2 k-points. HSE06's adds to each of those the change from r²SCAN to HSE06 in the 64-site cell, where both relaxed the forms and the bands. HSE06 had no search of its own. The barrier has no spin polarisation. Single points at 420 eV, with the searches' k-points, then tested the lowest form and the highest saddle against r²SCAN's triplet and, if that lay under 2.5 eV above, against a start with opposite spins. Warnings about magnetism can come from those. A charged cell has a uniform background, and no correction, which would nearly cancel in a barrier. There is no zero-point, thermal, spin–orbit or added dispersion term.", "known_errors": "Against measured barriers of interstitials, r²SCAN missed 13 in covalent semiconductors, mostly silicon, by 0.11 eV on average (at worst 0.75 too low); 5 of H, Li and He in TiO₂, SnO₂ and In₂O₃ by 0.42 eV on average (at worst 1.15 too low); and 10 loosely measured ones, most in nitrides, by 0.43 eV on average (at worst 1.15 too low). HSE06 did about as well. None was of a halogen or in HfO₂, ZrO₂ or Al₂O₃, and a measured barrier can include trapping or be along a harder direction. The search can miss a lower form or path. A second one, with other random starts and twice the effort, moved 3 of 97 barriers by over 0.1 eV. VASP, on the same structures, came within 0.02 eV of 18 r²SCAN barriers of closed-shell defects in hosts with a gap, on average, and 0.11 at worst.", "migration_barrier_eV": {"r2SCAN": 1.31, "HSE06": 1.39}, "r2SCAN_barrier_is_for_travel": "in all three dimensions", "directions": {"about": "These are r²SCAN's as relaxed, and those by extent count from form A. Directions and planes are in the conventional cell, and stand for their equivalents, which together may span more dimensions than one path does. All but the lowest had a lighter search, and so are upper bounds.", "r2SCAN_barriers_by_extent_of_travel_eV": {"in all three dimensions": 1.33}}, "path": {"about": "Structures and energies here are r²SCAN's as relaxed, before the final single points, and energies count from form A. A letter stands for all of a form's copies by symmetry, and a hop may be taken either way. Up to five of the lowest forms are listed, with those on the path. Other atoms than those named may lie well off their sites.", "forms": {"A": {"r2SCAN_energy_eV": 0.0, "is": "Hf between the sites. Nearest to the guest are 4 P at 2.53 to 2.61 Å and 1 In at 2.79 Å."}, "B": {"r2SCAN_energy_eV": 0.22, "is": "Hf on a site of In, with a displaced In atom 2.9 Å from it. Nearest to the guest are 4 P at 2.52 to 2.61 Å and 1 In at 2.85 Å."}, "C": {"r2SCAN_energy_eV": 0.22, "is": "Hf between the sites. Nearest to the guest are 3 P at 2.54 to 2.55 Å and 1 In at 2.67 Å."}, "D": {"r2SCAN_energy_eV": 0.23, "is": "Hf on a site of In, with a displaced In atom 2.8 Å from it. Nearest to the guest are 4 P at 2.54 to 2.58 Å and 1 In at 2.83 Å."}, "E": {"r2SCAN_energy_eV": 0.33, "is": "Hf between the sites. Nearest to the guest are 4 P at 2.49 to 2.53 Å and 3 In at 3.07 to 3.11 Å."}}, "hops": [{"hop": 1, "between": ["D", "B"], "largest_moves": "In by 2.6 Å", "r2SCAN_energies_along_it_eV": [0.23, 0.38, 0.53, 0.78, 0.95, 0.76, 0.43, 0.24]}, {"hop": 2, "between": ["C", "D"], "largest_moves": "In by 2.7 Å and Hf by 1.7 Å", "r2SCAN_energies_along_it_eV": [0.25, 0.4, 0.79, 1.11, 1.33, 1.02, 0.43, 0.23], "is_the_highest": true}, {"hop": 3, "between": ["C", "C"], "largest_moves": "Hf by 1.3 Å", "r2SCAN_energies_along_it_eV": [0.22, 0.32, 0.69, 0.34, 0.25]}], "a_sequence_of_hops_that_repeats": [1, 2, 3, 2, 1], "at_the_highest_saddle": "Nearest to the guest are 3 P at 2.51 to 2.52 Å and 1 In at 2.80 Å.", "r2SCAN_top_of_the_lowest_path_found_that_passes_through_A_as_relaxed_eV": 1.48}, "other_spins_with_energies_over_this_lowest_form": [{"unpaired_electrons": 2, "lowest_form_eV": {"r2SCAN": 0.19, "HSE06": 0.23}, "top_of_its_path_eV": {"r2SCAN": 1.54, "HSE06": 1.63}}], "r2SCAN_as_relaxed_by_sites_in_the_supercell_eV": {"64": 1.29, "216": 1.32, "64, for the larger cell's form and saddle": 1.29}, "structures": {"about": "The cells are the host's r²SCAN ones. The atoms are those within 4.5 Å of the guest, in Å from it, as r²SCAN relaxed them. The saddle needn't lie beside the lowest form.", "space_group": "F-43m (216)", "conventional_cell_ang": [[5.907, 0.0, 0.0], [0.0, 5.907, 0.0], [0.0, 0.0, 5.907]], "supercell_ang": [[0.0, -17.722, 0.0], [-17.722, 0.0, 0.0], [0.0, 0.0, -17.722]], "lowest_form": ["Hf 0.00 0.00 0.00", "P -1.69 1.67 -0.86", "P 1.68 -1.70 -0.89", "P 1.43 1.41 1.65", "P -1.42 -1.43 1.66", "In 0.04 0.02 -2.79", "In -0.08 3.23 0.39", "In 3.25 -0.10 0.38", "In -3.25 0.08 0.40", "In 0.10 -3.26 0.39", "In 0.01 -0.01 3.36"], "highest_saddle": ["Hf 0.00 0.00 0.00", "P 0.80 -1.10 2.11", "P 0.81 2.11 -1.10", "P -2.19 -0.88 -0.88", "In 0.23 1.97 1.97", "In 2.25 0.54 -2.58", "In 2.25 -2.59 0.54", "In -0.82 -2.45 -2.45", "P -2.39 2.06 2.07", "P 3.58 -0.94 -0.94", "P 0.68 -0.96 -3.92", "P 0.68 -3.92 -0.96", "In 2.36 0.40 3.58", "In 2.37 3.58 0.40", "In -0.81 3.53 -2.52", "In -0.82 -2.53 3.53", "In -3.72 0.56 -2.42", "In -3.72 -2.42 0.57"]}, "warnings_in_any_run_including_those_set_aside": {"cutoff_below_recommended": "The cutoff of 420 eV is below the recommended 500 eV.", "changed_orbitals": "An atom's p, d or f electrons moved to other orbitals or atoms between two SCF runs.", "neb_electronic_states": "The barrier may be based on energies from two different electronic states.", "neb_end_point": "The last end point has a residual force of 0.0512 eV/Å, so the barrier from this end point is underestimated.", "changed_spin": "The magnetic moment of an atom or the cell changed by 0.4 Bohr magnetons between two SCF runs.", "lost_moment": "An atom or the cell lost its initial magnetic moment."}, "run_times": ["a first look at one charge, with several r²SCAN relaxations side by side, in our DFT code (65 atoms): 1,366 s on 16 vCPUs (AMD EPYC).", "a stretch of the search, which is many r²SCAN relaxations and elastic bands, in our DFT code, 15 runs (65 atoms): 3,667 to 7,812 s each on 16 vCPUs (AMD EPYC).", "r²SCAN single point, in our DFT code, 6 runs (65 atoms): 26 to 66 s each on 16 vCPUs (AMD EPYC).", "a stretch of the search, which is many r²SCAN relaxations and elastic bands, in our DFT code, 3 runs (217 atoms): 3,713 to 7,179 s each on 32 vCPUs (AMD EPYC, Intel Xeon).", "r²SCAN single point, at the higher cutoff and on the finer mesh, in our DFT code, 3 runs (217 atoms): 406 to 492 s each on 16 vCPUs (AMD EPYC).", "relaxations in r²SCAN and then in HSE06, in our DFT code, 2 runs (65 atoms): 333 to 927 s each on 16 vCPUs (AMD EPYC).", "elastic bands in r²SCAN and then in HSE06, with their ends' relaxations, in our DFT code, 2 runs (65 atoms): 1,359 to 1,429 s each on 16 vCPUs (AMD EPYC).", "HSE06 single point, in our DFT code, 2 runs (65 atoms): 183 to 502 s each on 16 vCPUs (AMD EPYC).", "r²SCAN single points that test a closed shell against spin-polarised states, in our DFT code (217 atoms): 588 s on 32 vCPUs (AMD EPYC).", "r²SCAN and HSE06 single points that test a closed shell against spin-polarised states, in our DFT code, 2 runs (65 atoms): 1,229 to 1,318 s each on 16 vCPUs (AMD EPYC).", "r²SCAN single point, at the higher cutoff and on the finer mesh, in our DFT code, 2 runs (217 atoms): 431 to 509 s each on 32 vCPUs (AMD EPYC).", "elastic bands in r²SCAN and then in HSE06, with their ends' relaxations, in our DFT code, 2 runs (65 atoms): 1,588 to 2,362 s each on 32 vCPUs (AMD EPYC, Intel Xeon)."]}